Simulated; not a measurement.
{"formula": "Na6SeO6", "space_group": "R-3", "property": "electric field gradients and quadrupole couplings", "method": {"name": "r²SCAN", "program": "dft", "known_error": "In our tests on 74 crystals, 83 quadrupole couplings of various elements lay typically 10% from the measured ones, and within 25% four times in five, though small ones can be far off."}, "notes": ["The gradients are for atoms at rest. Vzz is the tensor's principal value of largest size. A coupling is the size of eQVzz/h, for the isotope's tabulated quadrupole moment Q (Stone, IAEA, INDC(NDS)-0833, 2021).", "The remaining notes are on the crystal's structure and ground state.", "The gap in r²SCAN is typically 20 to 30% too narrow, by our tests."], "structure": {"cell": {"a": 8.834, "c": 7.121}, "sites": [["Na", "18f", 0.0512, 0.2627, 0.6697], ["Se", "3a", 0, 0, 0], ["O", "18f", 0.0431, 0.1883, 0.1514]], "relaxed_in": "r²SCAN", "starting_structure": "a calculated one, made by putting other elements into a structure from the Materials Project or the Crystallography Open Database and relaxing it with the learned potential PET-OMat"}, "values": {"sites": {"Na": {"Vzz_1e21_V_per_m2": -2.6, "asymmetry": 0.51, "Vzz_axis": "at 14° to its shortest bond (to O)", "isotope": "23Na", "quadrupole_coupling_size_MHz": 6.53, "highest_NQR_line_MHz": 3.4}, "Se": {"Vzz_1e21_V_per_m2": 0.21, "asymmetry": 0.0}, "O": {"Vzz_1e21_V_per_m2": 16.6, "asymmetry": 0.08, "isotope": "17O", "quadrupole_coupling_size_MHz": 10.2, "highest_NQR_line_MHz": 3.07}}}, "ground_state": {"method": "r²SCAN", "program": "dft", "energy_above_hull_meV_per_atom": 40, "magnetic_order": "none"}, "run_times": {"this_property": ["r²SCAN single point with electric field gradients (13 atoms, 275 k-points): 12 s on 4 vCPUs (Intel Xeon)."]}}